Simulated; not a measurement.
{"formula": "LaPt3In2", "space_group": "Pnma", "property": "relaxed structure and formation energy", "method": {"name": "r²SCAN", "program": "our DFT code", "known_error": "On alloys and other crystals with few anions or none in our tests, it missed measured formation enthalpies by 0.05 eV per atom and volumes by 1.5% on average. Its competing phases and elements may have used any of our builds. Put on one zero, their energies agreed within 0.13 meV per atom in nine of ten, but about one magnetic run in fifty ended in another state."}, "notes": ["A learned potential took the relaxation's first steps, and DFT finished it. No distortion of lower symmetry was looked for, except any that an order of spins or orbitals brings, so the crystal may be unstable against one.", "The values with spin–orbit coupling rest on a further run, with no atom moved. All the others leave it out. In our tests on six compounds, our DFT code and VASP differed by 0.01 eV per atom on average in the coupling's effect on the formation energy.", "The hull is built from a list of measured and predicted phases of these elements, in the same method. Most of those were relaxed by a learned potential and then loosely by DFT, which in a few left the potential's cell as it was.", "In our tests the cohesive energies of 22 transition metals missed by 0.4 eV per atom on average, and a compound carries its elements' errors in proportion.", "The states at the Fermi level are averaged over about 0.1 eV.", "A label such as Pt1 counts that element's sites, in the structure's order.", "The formation energy is relative to double hcp La, fcc Pt and tetragonal In."], "structure": {"cell": {"a": 10.333, "b": 4.619, "c": 10.177}, "sites": [["La", "4c", 0.2305, 0.25, 0.0572], ["Pt", "4c", 0.1204, 0.25, 0.3639], ["Pt", "4c", 0.2419, 0.25, 0.7615], ["Pt", "4c", 0.4713, 0.25, 0.6011], ["In", "4c", 0.0162, 0.25, 0.6195], ["In", "4c", 0.3968, 0.25, 0.3406]], "relaxed_in": "r²SCAN", "before_relaxation": {"source": "a guess, made by putting other elements into another crystal's structure, and relaxing or resizing it with learned potentials", "space_group": "Pnma", "cell": {"a": 10.288, "b": 4.636, "c": 10.173}, "sites": [["La", "4c", 0.2314, 0.25, 0.0588], ["Pt", "4c", 0.1224, 0.25, 0.3651], ["Pt", "4c", 0.2411, 0.25, 0.763], ["Pt", "4c", 0.4736, 0.25, 0.5982], ["In", "4c", 0.0134, 0.25, 0.6214], ["In", "4c", 0.3991, 0.25, 0.3388]]}}, "values": {"formation_energy_eV_per_atom": -0.9, "energy_above_hull_meV_per_atom": 0, "cohesive_energy_eV_per_atom": 5.19, "band_gap_eV": 0.0, "states_at_fermi_level_per_eV_per_atom": 0.34, "unenhanced_sommerfeld_coefficient_mJ_per_K2_per_mol_of_atoms": 0.8, "density_g_per_cm3": 13.04, "volume_Å3_per_atom": 20.24, "magnetic_order": "none", "formation_energy_with_spin_orbit_eV_per_atom": -0.862, "band_gap_with_spin_orbit_eV": 0.0, "states_at_fermi_level_with_spin_orbit_per_eV_per_atom": 0.34, "dimensions_of_bonding": 3, "is_polar": false, "nearest_neighbours_Å": {"Pt–In": 2.71, "La–Pt": 3.01}, "neighbours": {"La": "9 Pt at 3.01 to 3.40 Å and 7 In at 3.36 to 3.60 Å", "Pt1": "5 In at 2.71 to 3.11 Å, 2 Pt at 2.91 Å and 3 La (1 at 3.32 and 2 at 3.40 Å)", "Pt2": "4 In (1 at 2.74, 2 at 2.83 and 1 at 3.08 Å), 4 Pt (1 at 2.88, 2 at 2.91 and 1 at 3.13 Å) and 3 La (1 at 3.01 and 2 at 3.12 Å)", "Pt3": "4 In (2 at 2.75, 1 at 2.76 and 1 at 2.88 Å), 4 Pt (1 at 2.88, 1 at 3.13 and 2 at 3.15 Å) and 3 La (1 at 3.13 and 2 at 3.14 Å)", "In1": "6 Pt at 2.71 to 3.08 Å, 4 In (2 at 3.35 and 2 at 3.37 Å) and 3 La (1 at 3.46 and 2 at 3.55 Å)", "In2": "7 Pt at 2.75 to 3.11 Å, 2 In at 3.35 Å and 3 La (1 at 3.36 and 2 at 3.45 Å)"}, "lowest_mixture_of_other_formulas": [{"formula": "La7Pt16", "space_group": "I-42m", "share_of_atoms": 0.426, "formation_energy_eV_per_atom": -1.148, "structure_is_by_analogy": true}, {"formula": "PtIn2", "space_group": "Fm-3m", "share_of_atoms": 0.389, "formation_energy_eV_per_atom": -0.608, "structure_is_from": "the Materials Project"}, {"formula": "LaPt2In2", "space_group": "P2_1/m", "share_of_atoms": 0.185, "formation_energy_eV_per_atom": -0.937, "structure_is_by_analogy": true}], "energy_above_that_mixture_meV_per_atom": -1}, "notes_on_the_results": {"notes": ["Learned potentials relaxed some other structures of this formula and put them higher, and DFT didn't calculate them. The nearest is in space group P6/mmm, and is estimated to lie about 120 meV per atom higher.", "The relaxed crystal is itself among the listed phases, one built by analogy with a form of CePd₃In₂.", "No lower state came from starting with parallel spins."]}, "run_times": {"relaxation_and_ground_state": ["The learned potential PET-MAD, first guess at the structure, which DFT may not use (24 atoms): 11 s on 4 vCPUs (AMD EPYC).", "Our DFT code, r²SCAN single point, 2 runs (24 atoms): 31 s (72 k-points, light settings) and 41 s (24 k-points, spin-polarised) on 4 vCPUs (Intel Xeon).", "Our DFT code, r²SCAN single point, 3 runs (24 atoms): from 21 s (72 k-points, spin-polarised, light settings) to 41 s (192 k-points) on 16 vCPUs (Intel Xeon), summing to 88 s.", "Our DFT code, r²SCAN relaxation (24 atoms, 84 k-points, 6 steps): 25 s on 16 vCPUs (Intel Xeon).", "Our DFT code, r²SCAN single point with band energies (24 atoms, 90 k-points, bands at 117 k-points): 22 s on 16 vCPUs (AMD EPYC).", "Our DFT code, r²SCAN single point with density of states (24 atoms, 63 k-points, 504-point k-mesh for the density of states): 18 s on 16 vCPUs (AMD EPYC).", "Our DFT code, r²SCAN+SOC single point with density of states (24 atoms, 63 k-points, 504-point k-mesh for the density of states): 4.8 min on 16 vCPUs (Intel Xeon).", "Together these used 2.0 vCPU-hours."]}}